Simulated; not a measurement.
{"formula": "ScMg2Ir2", "space_group": "Cmmm", "property": "Mössbauer parameters", "of": {"nucleus": "193Ir"}, "method": {"name": "r²SCAN", "program": "dft", "known_error": "These runs use's own PAW data, which differ from the ground state's."}, "notes": ["Spin–orbit coupling is left out, which can move the gradients at and beside Ir. In our tests it moved some heavy elements' by next to nothing, and Bi's in Bi₂Se₃ by over half."], "structure": {"cell": {"a": 3.154, "b": 18.209, "c": 3.124}, "sites": [["Sc", "2a", 0, 0, 0], ["Mg", "4i", 0, 0.1719, 0], ["Ir", "4j", 0, 0.4099, 0.5]], "relaxed_in": "r²SCAN", "starting_structure": "a calculated one from the Alexandria database"}, "values": {"sites": {"Ir": {"isomer_shift_mm_per_s": 0.49, "quadrupole_splitting_mm_per_s": 2.79, "Vzz_1e21_V_per_m2": 18.0, "asymmetry": 0.21, "Vzz_axis": "along b"}}}, "ground_state": {"method": "r²SCAN", "program": "dft", "energy_above_hull_meV_per_atom": 93, "magnetic_order": "none"}, "notes_on_the_results": {"notes": ["The parameters are for atoms at rest. Velocities are for the γ ray of 73 keV. The splitting has the sign of eQVzz, for the ground level's tabulated quadrupole moment Q of +751 mb (Stone, IAEA, INDC(NDS)-0833, 2021).", "By Löwdin's projections in the DFT code, Ir's d orbitals hold 8.43 electrons, and dxy + dx²−y² − (dxz + dyz)/2 − dz² is −0.13, with z along the axis of Vzz. These counts move charge from anions to cations, so they compare only between sites with like neighbours, and to about 0.03 electron. A positive imbalance makes Vzz more positive, but uneven p orbitals, which aren't counted, often outweigh it.", "The isomer shift is against Ir metal, from the density at the nucleus by a straight line that is fitted to the measured shifts of 7 sites. So few sites make the known error itself unsure, and five of them are complex ions, which we calculated in salts of our own choice."]}, "run_times": {"this_property": ["r²SCAN single point with electric field gradients (5 atoms, 4,680 k-points): 76 s on 4 vCPUs (Intel Xeon).", "r²SCAN single point with electric field gradients on a coarser k-mesh as a check (5 atoms, 2,080 k-points): 81 s on 4 vCPUs (Intel Xeon).", "r²SCAN single point (5 atoms, 960 k-points): 18 s on 4 vCPUs (AMD EPYC).", "Together these used 12 vCPU-minutes."]}}